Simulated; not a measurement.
{"formula": "Sc2O3", "space_group": "Ia-3", "property": "a dopant's or impurity's charge states, levels and formation energy", "of": {"defect": "Au on Sc's site", "site": ["Sc", "24d", 0.2859, 0, 0.25]}, "series": ["Guests on Sc's site in Sc2O3 (Ia-3)", "Au on Sc's site in different crystals"], "results": {"r²SCAN": {"method": {"name": "r²SCAN supercell at one k-point, searched from several starting structures in PBEsol, corrected for its size, and set against HSE06's band edges, with the energies of the states that are stable or nearly so from a larger supercell of 160 atoms", "program": "VASP 6.6.1 for the supercells and the alignment of the band edges, and our DFT code for the host's permittivities, gap in HSE06 and competing phases, with our own scripts for the search, the relaxations and the size correction", "known_error": "As it's run here, against 33 measured levels of 4d and 5d metals on a site (21 in Si or Ge), this method was 0.18 eV off on average, or 14% of the gap (35% at worst), and mostly too high, where guessing mid-gap is 26% off. Any that it didn't find in the gap (5) count as at its edge. That passed our mark. The tests of the method as it's run here weren't blind: the calculation, and our rules for which values count, were refined after results on those cases had been seen, though nothing was fitted to them. Localised holes have come out as much as 0.8 eV too deep, which for Zn in Ga₂O₃ was 108% of the measured depth. Formation energies were checked only for 8 interstitial 3d metals in Si, and were 0.43 eV (16%) from measured ones on average, and mostly too low.", "formation_energies": "They are VASP's, all lowered by 0.06 eV, which is our DFT code's difference from it on single points at a charge of 0, each with its own elements. That is because VASP's PAW files here are lighter."}, "values": {"host_band_gap_in_HSE06_eV": 5.69, "stable_charges": [2, 1, 0, -2], "further_charges_may_be_stable": true, "transition_levels": [{"charges": "+2/+1", "above_valence_band_eV": null, "below_conduction_band_eV": null}, {"charges": "+1/0", "rests_on": "the carrier's orbital in the distorted cell without it, which avoids self-interaction", "above_valence_band_eV": 1.54, "below_conduction_band_eV": 4.15, "kind": "hole localised at the defect"}, {"charges": "0/-2", "above_valence_band_eV": 3.09, "below_conduction_band_eV": 2.6}], "formation_energy_with_fermi_level_at_valence_band_top_eV": {"+2": -0.35, "+1": 0.67, "0": 2.21, "-1": 5.3, "-2": 8.39}, "formation_energy_with_fermi_level_in_mid_gap_eV": 2.21, "growth_for_these_energies": {"favours_the_defect": "most", "chemical_potentials_from_elements_at_0_K_eV": {"Au": 0.0, "Sc": -8.01}, "in_equilibrium_with": ["elemental Au", "O₂ gas at 1000 K and 1 bar"]}, "unpaired_electrons": {"+2": 0, "+1": 1, "0": 0, "-2": 0}, "capture_of_a_carrier": {"charge_before": -2, "captures": "hole", "zero_phonon_line_eV": 3.08, "relaxation_energy_eV": 1.29, "mean_phonon_energy_meV": 45, "huang_rhys_factor": null, "classical_barrier_to_nonradiative_capture_eV": 0.62, "emission_peak_if_radiative_eV": 1.79, "emission_width_at_300_K_eV": 0.68}}, "bader_charges": {"method": "Bader's partition of r²SCAN's density in our DFT code, on VASP's structures and spins, in units of e. They are usually much smaller than formal charges.", "by_the_cell's_charge": {"+2": {"guest": 1.65, "atom_that_it_replaces": 2.09, "nearest_neighbours": [{"element": "O", "count": 6, "mean_charge": -1.14, "in_the_perfect_crystal": -1.4}]}, "0": {"guest": 1.18, "atom_that_it_replaces": 2.09, "nearest_neighbours": [{"element": "O", "count": 4, "mean_charge": -1.22, "in_the_perfect_crystal": -1.4}]}, "−2": {"guest": 0.38, "atom_that_it_replaces": 2.09, "nearest_neighbours": [{"element": "O", "count": 3, "mean_charge": -1.27, "in_the_perfect_crystal": -1.4}]}}}, "second_code": {"method": "Our DFT code repeated the stable states in r²SCAN as single points on VASP's structures and spins, with its own PAW files and its own energies of the elements. It then searched each for a lower electronic state, with the spin free and the atoms held. The structures, the band edges, any change in a larger supercell and any hydrogen-like estimate are taken from the first calculation, so those aren't checked. For a localised carrier only the closed shell at its structure was repeated, since its energy is taken from that.", "levels_above_valence_band": {"(+1/0)": {"VASP_eV": 1.54, "dft_eV": 1.48, "difference_as_percent_of_the_gap": -1.0}, "(0/−2)": {"VASP_eV": 3.09, "dft_eV": 3.09, "difference_as_percent_of_the_gap": 0.1}}, "formation_energy_from_the_elements_in_mid_gap": {"VASP_eV": 10.27, "dft_eV": 10.22, "difference_as_percent": -0.5}, "search_by_charge": {"+2": "It found no state more than 0.05 eV lower.", "0": "It found no state more than 0.05 eV lower.", "−2": "It found no state more than 0.05 eV lower."}}, "g0w0": {"method": "Our DFT code ran G₀W₀ from r²SCAN, without spin–orbit coupling, on the host's own cell, with a k-mesh of 2×2×2, and on the defect's closed shells, with the supercell's 80 sites and one k-point. A closed shell's quasiparticle gives the level with the atoms held, and our own code corrects that for the cell's size, taking its charge as a point. VASP's energy of the relaxation that follows is added where an electron leaves, and subtracted where one arrives. A level that takes several electrons at once is the mean of its steps. These levels weren't converged in the cell's size or checked against measurements, and a d or f level can depend strongly on the functional from which G₀W₀ starts.", "host's_gap_eV": 6.34, "levels": {"(0/−2)": {"r²SCAN's_level_as_percent_of_HSE06's_gap": 54, "G₀W₀'s_level_above_its_valence_band_eV": 3.18, "as_percent_of_its_gap": 50, "steps": [{"from_charge": 0, "to_charge": -1, "G₀W₀'s_level_with_the_atoms_held_eV": 4.38, "r²SCAN's_relaxation_energy_eV": 1.21, "change_in_a_larger_supercell_eV": 0.01}, {"from_charge": -2, "to_charge": -1, "G₀W₀'s_level_with_the_atoms_held_eV": 1.85, "r²SCAN's_relaxation_energy_eV": 1.29, "change_in_a_larger_supercell_eV": 0.03}]}}}}, "HSE06": {"method": {"name": "HSE06 supercell at one k-point, with the atoms relaxed from where r²SCAN left them after a search in PBEsol, and corrected for its size, with r²SCAN's changes of energy in a larger supercell of 160 atoms", "program": "Our DFT code, after the semilocal runs in VASP 6.6.1, with our own scripts for the search, the relaxations and the size correction", "known_error": "As it's run here, against 33 measured levels of 4d and 5d metals on a site (21 in Si or Ge), this method was 0.12 eV off on average, or 10% of the gap (32% at worst), and mostly too high, where guessing mid-gap is 26% off. Any that it didn't find in the gap (6) count as at its edge. That passed our mark. The tests of the method as it's run here weren't blind: the calculation, and our rules for which values count, were refined after results on those cases had been seen, though nothing was fitted to them. It usually binds a localised hole less deeply than the study in r²SCAN does."}, "values": {"host_band_gap_eV": 5.71, "stable_charges": [2, 1, 0, -1, -2], "transition_levels": [{"charges": "+2/+1", "above_valence_band_eV": 1.09, "below_conduction_band_eV": 4.62}, {"charges": "+1/0", "above_valence_band_eV": 1.24, "below_conduction_band_eV": 4.47}, {"charges": "0/-1", "above_valence_band_eV": 3.14, "below_conduction_band_eV": 2.57}, {"charges": "-1/-2", "above_valence_band_eV": 3.19, "below_conduction_band_eV": 2.52}], "capture_of_a_carrier": {"charge_before": -1, "captures": "hole", "zero_phonon_line_eV": 3.14, "relaxation_energy_eV": 1.32, "mean_phonon_energy_meV": 63, "huang_rhys_factor": 20.8, "classical_barrier_to_nonradiative_capture_eV": 0.63, "emission_peak_if_radiative_eV": 1.82, "emission_width_at_300_K_eV": 0.74}}}, "DD-RSH-CAM": {"method": {"name": "DD-RSH-CAM supercell at one k-point, with the atoms relaxed from where r²SCAN left them after a search in PBEsol, and corrected for its size, with r²SCAN's changes of energy in a larger supercell of 160 atoms", "program": "Our DFT code, after the semilocal runs in VASP 6.6.1, with our own scripts for the search, the relaxations and the size correction", "known_error": "As it's run here, against 31 measured levels of 4d and 5d metals on a site (21 in Si or Ge), this method was 0.17 eV off on average, or 13% of the gap (32% at worst), and mostly too high, where guessing mid-gap is 25% off. Any that it didn't find in the gap (6) count as at its edge. That passed our mark. It gave no value for 2 more. The tests of the method as it's run here weren't blind: the calculation, and our rules for which values count, were refined after results on those cases had been seen, though nothing was fitted to them. Localised holes have come out over 1 eV too deep, which for Li in MgO is over 150% of the measured depth."}, "values": {"host_band_gap_eV": 7.28, "stable_charges": [2, 1, 0, -1, -2], "transition_levels": [{"charges": "+2/+1", "above_valence_band_eV": 1.61, "below_conduction_band_eV": 5.66}, {"charges": "+1/0", "above_valence_band_eV": 1.89, "below_conduction_band_eV": 5.38}, {"charges": "0/-1", "above_valence_band_eV": 3.75, "below_conduction_band_eV": 3.53}, {"charges": "-1/-2", "above_valence_band_eV": 4.16, "below_conduction_band_eV": 3.12}], "capture_of_a_carrier": {"charge_before": -1, "captures": "hole", "zero_phonon_line_eV": 3.75, "relaxation_energy_eV": 1.46, "mean_phonon_energy_meV": 64, "huang_rhys_factor": 22.7, "classical_barrier_to_nonradiative_capture_eV": 0.89, "emission_peak_if_radiative_eV": 2.29, "emission_width_at_300_K_eV": 0.78}}}}, "agreement": "The functionals r²SCAN, HSE06 and DD-RSH-CAM agree that this defect can turn positive (a donor level) or negative (an acceptor level), but not on its charges: in r²SCAN it is stable at a charge of +2, +1, 0 and −2; in HSE06 and DD-RSH-CAM at +2, +1, 0, −1 and −2. A level counts here however deep it is, and needn't dope the crystal. Further charges may be stable in r²SCAN. Of the levels that can be compared, (+1/0) differs most: r²SCAN, HSE06 and DD-RSH-CAM put it 27%, 22% and 26% of the way up their gaps, and differ by 5% of the gap. Levels that aren't settled in r²SCAN are left out of this comparison, and may differ more. These results aren't independent: the hybrids start from r²SCAN's structures and spins, or from each other's, and try no other charge, and r²SCAN takes HSE06's band edges.", "formation_energy_from_the_elements_in_mid_gap": {"about": "The guest comes from its element at 0 K, and any atom that it replaces returns to its own, so no compound limits their chemical potentials. The Fermi level is in the middle of HSE06's gap, and each method has its own lowest charge there. The elements have r²SCAN's structures and magnetic orders in each method, but for weak moments and moves worth under 0.05 eV, and any change that r²SCAN found in a larger supercell is added in each. Unless it's noted otherwise, the r²SCAN and rev-vdW-DF2 values are VASP's, shifted by our DFT code's difference from it on single points in r²SCAN. The HSE06 value comes from the same code and supercells as its levels, with no dispersion forces. The rev-vdW-DF2 value comes from single points in VASP on r²SCAN's structures and spins, at each charge within 0.5 eV of the lowest in r²SCAN. HSE06's and rev-vdW-DF2's formation energies haven't been checked against measurements. HSE06's value rests on elemental Sc, and a hybrid is poorly suited to a metal with partly filled d bands.", "r²SCAN": {"program": "VASP, shifted towards our DFT code", "charge": 0, "energy_eV": 10.22}, "HSE06": {"program": "our DFT code", "charge": 0, "energy_eV": 10.42, "by_charge_with_fermi_level_at_valence_band_top_eV": {"+2": 8.09, "+1": 9.18, "0": 10.42, "−1": 13.55, "−2": 16.75}}, "rev-vdW-DF2": {"program": "VASP, shifted towards our DFT code", "charge": 0, "energy_eV": 9.87}, "agreement": {"on_the_sign": "they agree", "spread_eV": 0.55, "spread_as_percent_of_the_mean_size": 5}}, "explaining_quantities": {"about": "These are for the first supercell, and the charges that came out stable, except those whose energy is only an estimate. Each functional relaxes from the last one's structure, and stops once it's predicted to gain under 8 meV more (16 in r²SCAN, after its first step), so distances may be a few hundredths of an Å off its own minimum, or still the last one's. One k-point can split bonds that should be equal, by as much as 6% for a soft centre in a narrow gap, and so a splitting of that size doesn't show a real distortion. A guest's move off its site may be false too. Orbitals are Kohn–Sham ones at the supercell's one k-point, which misses the band edges, and count from that functional's own valence-band top with no correction for the cell's charge, so they aren't transition levels. The nearest atoms needn't all be bonded.", "host_band_edges_on_r²SCAN's_structure_with_the_mean_potentials_aligned": {"r²SCAN": {"valence_band_top_eV": 0.0, "conduction_band_bottom_eV": 4.45}, "HSE06": {"valence_band_top_eV": -0.68, "conduction_band_bottom_eV": 5.02}}, "host_static_permittivity_in_r²SCAN_principal_values": [15.6, 15.6, 15.6], "r²SCAN": {"moments_and_shares": "within VASP's atomic spheres", "nearest_atoms_of_the_replaced_atom_Å": {"O": [2.08, 2.08, 2.12, 2.12, 2.16, 2.16]}, "by_charge": {"+2": {"no_atom_moved_in_this_functional": true, "nearest_atoms_Å": {"O": [2.02, 2.02, 2.05, 2.05, 2.05, 2.06]}, "guest_off_its_site_Å": 0.05, "largest_move_of_a_host_atom_Å": 0.14, "the_cell's_moment_μB": 0, "highest_filled_orbital": {"eV": -0.07, "percent_on_the_guest": 3}, "lowest_empty_orbital": {"eV": 1.45, "percent_on_the_guest": 41}}, "+1": {"nearest_atoms_Å": {"O": [2.0, 2.0, 2.07, 2.07, 2.32, 2.33]}, "guest_off_its_site_Å": 0.08, "largest_move_of_a_host_atom_Å": 0.19, "percent_of_the_trapped_carrier_on_the_guest": 46}, "0": {"no_atom_moved_in_this_functional": true, "nearest_atoms_Å": {"O": [1.97, 1.97, 2.08, 2.09, 2.63, 2.64]}, "guest_off_its_site_Å": 0.21, "largest_move_of_a_host_atom_Å": 0.45, "the_cell's_moment_μB": 0, "highest_filled_orbital": {"eV": 0.52, "percent_on_the_guest": 32}, "lowest_empty_orbital": {"eV": 2.74, "percent_on_the_guest": 48}}, "-2": {"nearest_atoms_Å": {"O": [2.02, 2.04, 2.44, 2.62], "Sc": [2.83, 2.92]}, "guest_off_its_site_Å": 1.09, "largest_move_of_a_host_atom_Å": 0.47, "the_cell's_moment_μB": 0, "highest_filled_orbital": {"eV": 1.43, "percent_on_the_guest": 46}, "lowest_empty_orbital": {"eV": 4.78, "percent_on_the_guest": 0}}}}, "HSE06": {"moments_and_shares": "Hirshfeld's and Voronoi's, in our DFT code", "nearest_atoms_of_the_replaced_atom_Å": {"O": [2.08, 2.08, 2.12, 2.12, 2.16, 2.16]}, "by_charge": {"+2": {"nearest_atoms_Å": {"O": [1.99, 1.99, 2.01, 2.01, 2.03, 2.03]}, "guest_off_its_site_Å": 0.05, "largest_move_of_a_host_atom_Å": 0.17, "the_cell's_moment_μB": 0, "highest_filled_orbital": {"eV": -0.08, "percent_on_the_guest": 2}, "lowest_empty_orbital": {"eV": 2.86, "percent_on_the_guest": 36}}, "+1": {"nearest_atoms_Å": {"O": [1.98, 1.98, 2.05, 2.05, 2.34, 2.34]}, "guest_off_its_site_Å": 0.08, "largest_move_of_a_host_atom_Å": 0.19, "the_cell's_moment_μB": 1, "moment_on_the_guest_μB": 0.33, "highest_filled_orbital": {"eV": 0.29, "percent_on_the_guest": 28}, "lowest_empty_orbital": {"eV": 2.33, "percent_on_the_guest": 34}}, "0": {"nearest_atoms_Å": {"O": [1.96, 1.96, 2.06, 2.06, 2.63, 2.63]}, "guest_off_its_site_Å": 0.21, "largest_move_of_a_host_atom_Å": 0.44, "the_cell's_moment_μB": 0, "highest_filled_orbital": {"eV": 0.56, "percent_on_the_guest": 25}, "lowest_empty_orbital": {"eV": 4.23, "percent_on_the_guest": 42}}, "-1": {"nearest_atoms_Å": {"O": [2.09, 2.09, 2.26, 2.26, 2.6, 2.6]}, "guest_off_its_site_Å": 0.18, "largest_move_of_a_host_atom_Å": 0.42, "the_cell's_moment_μB": 1, "moment_on_the_guest_μB": 0.53, "highest_filled_orbital": {"eV": 1.96, "percent_on_the_guest": 40}, "lowest_empty_orbital": {"eV": 4.34, "percent_on_the_guest": 51}}, "-2": {"nearest_atoms_Å": {"O": [2.02, 2.03, 2.45, 2.61], "Sc": [2.86, 2.93]}, "guest_off_its_site_Å": 1.06, "largest_move_of_a_host_atom_Å": 0.43, "the_cell's_moment_μB": 0, "highest_filled_orbital": {"eV": 1.62, "percent_on_the_guest": 42}, "lowest_empty_orbital": {"eV": 6.05, "percent_on_the_guest": 0}}}}, "DD-RSH-CAM": {"moments_and_shares": "Hirshfeld's and Voronoi's, in our DFT code", "nearest_atoms_of_the_replaced_atom_Å": {"O": [2.08, 2.08, 2.12, 2.12, 2.15, 2.15]}, "by_charge": {"+2": {"nearest_atoms_Å": {"O": [2.0, 2.0, 2.0, 2.0, 2.03, 2.03]}, "guest_off_its_site_Å": 0.07, "largest_move_of_a_host_atom_Å": 0.18, "the_cell's_moment_μB": 0, "highest_filled_orbital": {"eV": -0.1, "percent_on_the_guest": 1}, "lowest_empty_orbital": {"eV": 4.13, "percent_on_the_guest": 36}}, "+1": {"nearest_atoms_Å": {"O": [1.97, 1.97, 2.04, 2.04, 2.34, 2.36]}, "guest_off_its_site_Å": 0.08, "largest_move_of_a_host_atom_Å": 0.21, "the_cell's_moment_μB": 1, "moment_on_the_guest_μB": 0.3, "highest_filled_orbital": {"eV": 0.5, "percent_on_the_guest": 9}, "lowest_empty_orbital": {"eV": 3.62, "percent_on_the_guest": 32}}, "0": {"nearest_atoms_Å": {"O": [1.96, 1.96, 2.06, 2.06, 2.64, 2.64]}, "guest_off_its_site_Å": 0.21, "largest_move_of_a_host_atom_Å": 0.44, "the_cell's_moment_μB": 0, "highest_filled_orbital": {"eV": 0.58, "percent_on_the_guest": 22}, "lowest_empty_orbital": {"eV": 5.61, "percent_on_the_guest": 42}}, "-1": {"nearest_atoms_Å": {"O": [2.09, 2.09, 2.26, 2.26, 2.6, 2.6]}, "guest_off_its_site_Å": 0.18, "largest_move_of_a_host_atom_Å": 0.41, "the_cell's_moment_μB": 1, "moment_on_the_guest_μB": 0.55, "highest_filled_orbital": {"eV": 1.8, "percent_on_the_guest": 37}, "lowest_empty_orbital": {"eV": 5.87, "percent_on_the_guest": 52}}, "-2": {"nearest_atoms_Å": {"O": [2.03, 2.04, 2.45, 2.6], "Sc": [2.87, 2.96]}, "guest_off_its_site_Å": 1.05, "largest_move_of_a_host_atom_Å": 0.43, "the_cell's_moment_μB": 0, "highest_filled_orbital": {"eV": 1.84, "percent_on_the_guest": 43}, "lowest_empty_orbital": {"eV": 7.61, "percent_on_the_guest": 5}}}}}, "structure": {"host": {"relaxed_in": "r²SCAN", "relaxed_by": "our DFT code", "cell": {"a": 9.834}, "sites": [["Sc", "8a", 0, 0, 0], ["Sc", "24d", 0.2859, 0, 0.25], ["O", "48e", 0.0955, 0.1415, 0.6312]], "starting_structure": "a measured one from the Crystallography Open Database"}, "defect_in_r²SCAN": {"supercell_vectors_Å": [[0.0, 0.0, -9.834], [0.0, 9.834, 0.0], [9.834, 0.0, 0.0]], "the_16_nearest_atoms_from_the_guest_by_charge_Å": {"+2": [["O", -1.46, 0.94, 1.03], ["O", -1.46, -0.93, -1.03], ["O", 1.16, -1.29, -1.1], ["O", 1.16, 1.28, 1.1], ["O", 0.53, 1.28, -1.52], ["O", 0.54, -1.28, 1.52], ["Sc", 2.11, 0.03, -2.51], ["Sc", 2.11, -0.03, 2.51], ["Sc", 2.09, -2.5, 0.39], ["Sc", 2.09, 2.5, -0.38], ["Sc", -0.41, -2.12, -2.5], ["Sc", -0.41, 2.12, 2.5], ["O", 3.34, 0.96, -1.08], ["O", 3.34, -0.95, 1.08], ["Sc", -2.86, -0.04, 2.48], ["Sc", -2.86, 0.05, -2.48]], "+1": [["O", -1.42, 0.94, 1.04], ["O", -1.42, -0.94, -1.05], ["O", 1.21, 1.28, 1.08], ["O", 1.21, -1.28, -1.08], ["O", 0.85, 1.37, -1.67], ["O", 0.85, -1.37, 1.67], ["Sc", -0.28, 2.11, 2.48], ["Sc", -0.28, -2.11, -2.49], ["Sc", 2.22, -0.03, 2.47], ["Sc", 2.19, -2.47, 0.4], ["Sc", 2.19, 2.47, -0.4], ["Sc", 2.22, 0.03, -2.48], ["Sc", -2.74, -0.03, 2.48], ["Sc", -2.74, 0.03, -2.49], ["Sc", -2.75, 2.5, 0.32], ["Sc", -2.75, -2.5, -0.33]], "0": [["O", -1.36, 0.96, 1.06], ["O", -1.36, -0.96, -1.06], ["O", 1.28, -1.26, -1.06], ["O", 1.28, 1.27, 1.06], ["O", 1.15, -1.49, 1.84], ["O", 1.15, 1.5, -1.85], ["Sc", -0.15, -2.1, -2.47], ["Sc", -0.14, 2.1, 2.47], ["Sc", 2.31, -2.44, 0.43], ["Sc", 2.31, 2.45, -0.43], ["Sc", 2.35, -0.04, 2.46], ["Sc", 2.35, 0.05, -2.47], ["Sc", -2.62, -0.03, 2.49], ["Sc", -2.62, 0.03, -2.49], ["Sc", -2.63, -2.5, -0.32], ["Sc", -2.63, 2.51, 0.32]], "-2": [["O", -1.22, -0.02, -1.61], ["O", 1.34, -0.52, 1.45], ["O", -1.24, 1.99, 0.68], ["O", 1.77, -0.66, -1.81], ["Sc", 0.01, -1.96, 2.04], ["Sc", 2.49, -1.53, -0.1], ["Sc", -2.42, -1.55, -0.8], ["O", 1.64, 2.41, 0.82], ["Sc", 0.09, -1.17, -2.89], ["O", -1.54, -2.66, 0.73], ["O", -1.04, -0.4, 2.96], ["Sc", -2.39, 0.93, 1.98], ["O", 1.19, -3.09, 0.63], ["O", 1.24, 2.3, -2.15], ["Sc", 2.55, 1.01, 2.0], ["O", -3.37, -0.48, 0.72]]}}}, "notes": {"on all the methods": ["Charges from +2 to −2 were calculated, in a supercell of 80 atoms whose images lie 9.8 Å apart. There, at one mean-value k-point, away from Γ, VASP relaxed 83 defect structures with PBEsol, and then, with r²SCAN, the best at each charge that the defect held. A relaxation stops, often at its first step in the second functional, once it is predicted to gain under 4 meV more in the first or 8 meV in the second (16 after its first step), and that gain is counted. One that runs out of steps may have up to 50 meV left. The size correction (after Kumagai and Oba) uses a static permittivity of 15.6. Of the structures in PBEsol, 28 began from random distortions on the reported site, at charges of +2, +1, 0, −1 and −2. Where PBEsol left other forms near the best there, the lowest few were relaxed in r²SCAN too. Last, five in PBEsol began from the best structure of a nearby charge. That stage found no clearly lower state that is counted. Each of two sites of Sc had its own search through the charges. The numbers here are for the site Sc2, on which the defect costs least in r²SCAN, to within 0.1 eV, in mid-gap.", "The levels on the other site are only for information, and are from r²SCAN's energies in the first supercell, counted from HSE06's valence-band top. On Sc1 it costs 0.27 eV more in mid-gap, and has (+2/+1) at 1.73 eV; (+1/0) at 1.88 eV; (0/−1) at 2.94 eV; (−1/−2) at 3.12 eV.", "An electron that might trap itself beside it wasn't sought.", "Only the nearest neighbours are listed, so longer bonds may be left out.", "An element's sites are numbered in the order in which the structure lists them.", "Every value leaves out spin–orbit coupling, which in r²SCAN hardly changes the host's gap. It is strong in the 5d shell of Au, so any level or spin that involves that shell is less sure.", "The host was relaxed with its symmetry kept. On a coarser k-mesh that both codes took, VASP's gap with the supercell's PAW files differs from our DFT code's in HSE06 by −0.010 eV (−0.2%), and in DD-RSH-CAM by +0.015 eV (+0.2%).", "DD-RSH-CAM's share of exact exchange comes from the electronic permittivity in r²SCAN, and wasn't made self-consistent. Fitted to the screening in the random-phase approximation on r²SCAN's bands, its inverse range is 1.45 Å⁻¹.", "The search can still miss a lower structure. In 91 settled defects of a random sample, twelve further random starting structures at each charge that they held lowered the least energy at some Fermi level by over 0.1 eV in 11, in r²SCAN's first supercell. The median of those falls was 0.4 eV (17% of the gap), and the largest 1.9 eV. Counting unstable charges too, 27 of 424 states fell by over 0.1 eV. This record's values include no such further random structures.", "To scale any error here, 0.1 eV is 1.8% of this crystal's gap in HSE06. The tests and other runs of ours that the methods' notes cite mostly used earlier builds of the programs."], "on r²SCAN": ["Aligned by the mean electrostatic potential, HSE06's valence-band top lies 0.68 eV below r²SCAN's, and its conduction-band bottom 0.57 eV above r²SCAN's, whose gap is 4.45 eV with the supercell's settings. Unless it is said below, a deep level stays put while those edges move, so its depth changes by that edge's shift.", "With r²SCAN, VASP also relaxed the states that are stable or nearly so in a larger supercell, of 160 atoms whose images lie 13.9 Å apart, and corrected them likewise. That changed their energies by +0.06 eV at +2, +0.01 eV at +1, −0.02 eV at +1 with the hole trapped, −0.01 eV at 0, 0.00 eV at −1 and +0.03 eV at −2. The results include those changes, while the structures and the relaxation that follows a capture are the first cell's. Any other charge takes the change of the nearest one that was repeated without a trapped carrier. Counting from the valence-band top, the first cell alone gave (+2/+1) unsettled at 1.11 eV; (+1/0) at 1.53 eV; (0/−2) at 3.07 eV.", "The level (+2/+1) isn't settled, since if the localised hole comes out too deep, it comes out too near the valence band. The crossing (+2/0) doesn't depend on that, and lies 1.28 eV above the valence-band top. At the level (+1/0) the hole is localised on a single Au (one with 4 O neighbours). Its energy is taken from the orbital that it empties, in the distorted cell with that orbital filled, since r²SCAN would spread it out, and moves with the valence-band top from r²SCAN to HSE06. The level (0/−2) takes more than one electron at once, but there the charge −1 lies 0.01 eV higher, so near that a negative U isn't shown.", "At a charge of 0, it has 4 O at 1.97 to 2.09 Å, where Sc had 6 O at 2.08 to 2.16 Å (of which 2 O are now 2.64 Å away). At a charge of +2, it has 6 O at 2.02 to 2.06 Å, where Sc had 6 O at 2.08 to 2.16 Å. At a charge of −2, it has 3 O at 2.02 to 2.44 Å, where Sc had 6 O at 2.08 to 2.16 Å (of which 3 O are now 2.62 to 3.38 Å away), and lies 1.1 Å off the site. At a charge of +1 the defect has the localised hole. 46% of its orbital is on one Au, with 34% in all on two O nearby. The Au's 4 bonds to O, of 1.97 to 2.09 Å, change by between −0.02 and +0.02 Å. Farther out, two O at 2.64 Å move most, by 0.27 Å inwards.", "At a charge of −2 the defect can capture a hole from the valence-band top, which frees 3.08 eV. The atoms then move, by 14.2 amu^½ Å in mass-weighted distance, and give 1.29 eV to phonons, so the emission peaks at 1.79 eV. Of that relaxation, 0.31 eV is the correction for the cell's size, mostly for the ions' polarisation beyond it. The motion and its forces are only those within the cell. By the forces that set off that motion, the phonons' mean energy is 45 meV. That makes the band 0.57 eV wide at half its height in the cold, and 0.68 eV at 300 K. The two states' parabolas cross 0.62 eV up, which is the classical barrier to capture without light. Any error in HSE06's gap passes into these energies. This capture is at the level (−1/−2), 3.08 eV above the valence-band top and 2.61 eV below the conduction-band bottom. That isn't among the levels above, since the state at a charge of −1 misses being stable by 0.01 eV where it comes nearest. In that state, with one unpaired electron and 52% of the atoms' spin on one Au, it has 4 O at 2.09 to 2.27 Å, where Sc had 6 O at 2.08 to 2.16 Å (of which 2 O are now 2.61 Å away). Stiff modes rule the phonons' mean energy, and far softer ones the atoms' motion, so that Huang–Rhys factor can't be trusted. This isn't the light of a transition within Au's own d or f shells, which wasn't calculated. The hole is taken from its band's edge, though by this method it first traps itself in this crystal, by 0.43 eV, which would lower the zero-phonon line by as much. In our tests of an earlier version of this method in GaN, emission peaks were 0.15 to 0.9 eV too low, or 4 to 26% of its gap.", "Where Au has a partly filled d or f shell, its levels are less sure, since r²SCAN misplaces such a shell.", "By this method a hole also traps itself in the perfect crystal, by 0.43 eV, so no more than the rest of its depth binds it to the defect.", "These numbers aren't settled, and are only for information. Counted from the valence-band top, the runs put the level (+2/+1) at 1.02 eV.", "O₂ is taken as no richer than at 1000 K and 1 bar, and all else is at 0 K. With the Fermi level less than 0.18 eV above the valence-band top, or less than 1.50 eV below the conduction-band bottom, its energy is below zero, so it would form until it had pushed the Fermi level back.", "The charge +1 is stable by only 0.26 eV, which is within this method's error, so it may not be stable at all. HSE06 often makes so wide a gap too narrow, by a few tenths of an eV or, in the widest, by over 2 eV, so levels may lie further from one edge or both than is given, and one just inside the true gap may be missed. The edges' error also passes into the formation energies of charged states, and of those with a shallow or localised carrier.", "The chemical potentials rest on energies at 0 K in r²SCAN, by our DFT code, of the elements, the host and any competing phases, each relaxed within its symmetry and searched for lower magnetic states in small cells. Those phases were picked from lists of known and predicted crystals by earlier calculations and learned potentials' estimates, so one may have been missed. Unmeasured cells that seem to be only the host with a little of the guest weren't counted."], "on HSE06": ["Our DFT code then relaxed the perfect cell and six of the defect's structures in HSE06, on the same lattice. The perfect cell's atoms moved by up to 0.01 Å, which gained 0.01 eV, and the defect's structures were given the same moves beforehand. The valence-band top and the gap of 5.71 eV are HSE06's by our DFT code for the crystal's own cell, whose atoms were relaxed likewise, but on a k-mesh and with its symmetry kept. That widened the gap by 0.02 eV.", "At each structure's end our DFT code searched for a lower electronic state, with the net spin free. The atoms were held in that search, so it can miss a state that is lower only once they have moved. For the states that count it found none more than 0.03 eV lower.", "With r²SCAN, VASP also relaxed the states that are stable or nearly so in a larger supercell, of 160 atoms whose images lie 13.9 Å apart, and corrected them likewise. That changed their energies by +0.06 eV at +2, −0.02 eV at +1, −0.01 eV at 0, 0.00 eV at −1 and +0.03 eV at −2. HSE06 wasn't run in that cell, and its energies at those charges are given the same changes. Any other charge takes the change of the nearest one that was repeated without a trapped carrier. Where its own hole is spread and not trapped, that state takes the change of the one without it.", "As the Fermi level rises through the gap, the defect's charge goes from +2 to +1, then 0, then −1, then −2. (+2/+1) lies 1.09 eV above the valence-band top and 4.62 eV below the conduction-band bottom. (+1/0) lies 1.24 eV above the valence-band top and 4.47 eV below the conduction-band bottom. (0/−1) lies 3.14 eV above the valence-band top and 2.57 eV below the conduction-band bottom. (−1/−2) lies 3.19 eV above the valence-band top and 2.52 eV below the conduction-band bottom.", "Counting from the valence-band top, the study from r²SCAN's energies, in HSE06's gap of 5.69 eV on r²SCAN's structure, has (+2/+1) unsettled at 1.02 eV; (+1/0) at 1.54 eV; (0/−2) at 3.09 eV. That study's energy at a charge of +1 isn't plain r²SCAN's, whose self-interaction tends to spread a carrier. The trapped hole's energy is taken from its orbital, as calculated in the same structure without that carrier.", "At a charge of 0, it has 4 O at 1.96 to 2.06 Å, where Sc had 6 O at 2.08 to 2.15 Å (of which 2 O are now 2.63 Å away). At a charge of +1, with one unpaired electron and 82% of the atoms' spin on one Au and two O, it has 6 O at 1.98 to 2.34 Å, where Sc had 6 O at 2.08 to 2.15 Å. At a charge of −1, with one unpaired electron and 52% of the atoms' spin on one Au, it has 4 O at 2.09 to 2.26 Å, where Sc had 6 O at 2.08 to 2.15 Å (of which 2 O are now 2.60 Å away). At a charge of +2, it has 6 O at 1.99 to 2.03 Å, where Sc had 6 O at 2.08 to 2.15 Å. At a charge of −2, it has 3 O at 2.02 to 2.45 Å, where Sc had 6 O at 2.08 to 2.15 Å (of which 3 O are now 2.61 to 3.38 Å away), and lies 1.1 Å off the site.", "The defect's own relaxation in HSE06 gained 0.04 eV at +2, 0.01 eV at +1, 0.01 eV at 0, 0.01 eV at −1 and 0.03 eV at −2. With self-interaction taken out, the study in r²SCAN traps a hole 1.54 eV from the valence-band top, at a charge of +1. Methods can differ by half an eV or more on such a carrier, even on one structure.", "At a charge of −1 the defect can capture a hole from the valence-band top, which frees 3.14 eV. The atoms then move, by 1.8 amu^½ Å in mass-weighted distance, and give 1.32 eV to phonons, so the emission peaks at 1.82 eV. Of that relaxation, 0.33 eV is the correction for the cell's size, mostly for the ions' polarisation beyond it. The motion and its forces are only those within the cell. By the forces that set off that motion, the phonons' mean energy is 63 meV, and so the Huang–Rhys factor is 21. That makes the band 0.68 eV wide at half its height in the cold, and 0.74 eV at 300 K. The two states' parabolas cross 0.63 eV up, which is the classical barrier to capture without light. Any error in HSE06's gap passes into these energies. Stiff modes rule the phonons' mean energy, so the Huang–Rhys factor is a lower bound. This isn't the light of a transition within Au's own d or f shells, which wasn't calculated. This hybrid's light, as it's calculated here, wasn't checked against measurement.", "Where Au has a partly filled d or f shell, its levels are less sure, since its starting structures and spins come from semilocal functionals, and a hybrid too can misplace such a shell.", "The charges +1 and −1 are stable by 0.07 eV at most, which is within this method's error, so they may not all be stable. In the study in r²SCAN, but for the move of the valence-band top to HSE06's, the last hole at a charge of +2 is bound hardly more deeply, if at all, than one that traps itself in the perfect crystal, which gains 0.43 eV with its self-interaction avoided. So it may belong or pass to the host, and that charge may not be stable. HSE06 often makes so wide a gap too narrow, by a few tenths of an eV or, in the widest, by over 2 eV, so levels may lie further from one edge or both than is given, and one just inside the true gap may be missed."], "on DD-RSH-CAM": ["Our DFT code then relaxed the perfect cell and six of the defect's structures in DD-RSH-CAM, on the same lattice. The perfect cell's atoms moved by up to 0.01 Å, which gained 0.05 eV, and the defect's structures were given the same moves beforehand. The valence-band top and the gap of 7.28 eV are DD-RSH-CAM's by our DFT code for the crystal's own cell, whose atoms were relaxed likewise, but on a k-mesh and with its symmetry kept. That widened the gap by 0.05 eV. DD-RSH-CAM's share of exact exchange falls from 100% at short range to 24% at long range, which is the inverse of the crystal's electronic permittivity, and is half way between at 0.3 Å.", "At each structure's end our DFT code searched for a lower electronic state, with the net spin free. The atoms were held in that search, so it can miss a state that is lower only once they have moved. For the states that count it found none more than 0.03 eV lower.", "With r²SCAN, VASP also relaxed the states that are stable or nearly so in a larger supercell, of 160 atoms whose images lie 13.9 Å apart, and corrected them likewise. That changed their energies by +0.06 eV at +2, −0.02 eV at +1, −0.01 eV at 0, 0.00 eV at −1 and +0.03 eV at −2. DD-RSH-CAM wasn't run in that cell, and its energies at those charges are given the same changes. Any other charge takes the change of the nearest one that was repeated without a trapped carrier. Where its own hole is spread and not trapped, that state takes the change of the one without it.", "As the Fermi level rises through the gap, the defect's charge goes from +2 to +1, then 0, then −1, then −2. (+2/+1) lies 1.61 eV above the valence-band top and 5.66 eV below the conduction-band bottom. (+1/0) lies 1.89 eV above the valence-band top and 5.38 eV below the conduction-band bottom. (0/−1) lies 3.75 eV above the valence-band top and 3.53 eV below the conduction-band bottom. (−1/−2) lies 4.16 eV above the valence-band top and 3.12 eV below the conduction-band bottom.", "Counting from the valence-band top, the study from r²SCAN's energies, in HSE06's gap of 5.7 eV, has (+2/+1) unsettled at 1.02 eV; (+1/0) at 1.54 eV; (0/−2) at 3.09 eV. That puts (+1/0) 4.15 eV and (0/−2) 2.60 eV below HSE06's conduction-band bottom. That study's energy at a charge of +1 isn't plain r²SCAN's, whose self-interaction tends to spread a carrier. The trapped hole's energy is taken from its orbital, as calculated in the same structure without that carrier.", "At a charge of 0, it has 4 O at 1.96 to 2.06 Å, where Sc had 6 O at 2.08 to 2.15 Å (of which 2 O are now 2.64 Å away). At a charge of +1, with one unpaired electron and 82% of the atoms' spin on two O and one Au, it has 6 O at 1.97 to 2.36 Å, where Sc had 6 O at 2.08 to 2.15 Å. At a charge of −1, with one unpaired electron and 53% of the atoms' spin on one Au, it has 4 O at 2.09 to 2.26 Å, where Sc had 6 O at 2.08 to 2.15 Å (of which 2 O are now 2.60 Å away). At a charge of +2, it has 6 O at 2.00 to 2.03 Å, where Sc had 6 O at 2.08 to 2.15 Å. At a charge of −2, it has 3 O at 2.03 to 2.45 Å, where Sc had 6 O at 2.08 to 2.15 Å (of which 3 O are now 2.60 to 3.39 Å away), and lies 1.0 Å off the site.", "The defect's own relaxation in DD-RSH-CAM gained 0.08 eV at +2, 0.03 eV at +1, 0.02 eV at 0, 0.01 eV at −1 and 0.07 eV at −2. With self-interaction taken out, the study in r²SCAN traps a hole 1.54 eV from the valence-band top, at a charge of +1. Methods can differ by half an eV or more on such a carrier, even on one structure.", "At a charge of −1 the defect can capture a hole from the valence-band top, which frees 3.75 eV. The atoms then move, by 1.9 amu^½ Å in mass-weighted distance, and give 1.46 eV to phonons, so the emission peaks at 2.29 eV. Of that relaxation, 0.34 eV is the correction for the cell's size, mostly for the ions' polarisation beyond it. The motion and its forces are only those within the cell. By the forces that set off that motion, the phonons' mean energy is 64 meV, and so the Huang–Rhys factor is 23. That makes the band 0.72 eV wide at half its height in the cold, and 0.78 eV at 300 K. The two states' parabolas cross 0.89 eV up, which is the classical barrier to capture without light. Any error in DD-RSH-CAM's gap passes into these energies. Stiff modes rule the phonons' mean energy, so the Huang–Rhys factor is a lower bound. This isn't the light of a transition within Au's own d or f shells, which wasn't calculated. This hybrid's light, as it's calculated here, wasn't checked against measurement.", "Where Au has a partly filled d or f shell, its levels are less sure, since its starting structures and spins come from semilocal functionals, and a hybrid too can misplace such a shell.", "In the study in r²SCAN, but for the move of the valence-band top to HSE06's, the last hole at a charge of +2 is bound hardly more deeply, if at all, than one that traps itself in the perfect crystal, which gains 0.43 eV with its self-interaction avoided. So it may belong or pass to the host, and that charge may not be stable. In our tests on oxides of Zn, Cd or main-group metals, DD-RSH-CAM's gap was usually wider than the measured one, in nine of them by 0.7 eV on average. So this gap may be too wide, and levels may lie nearer one edge or both than is given.", "The search can miss holes that are trapped on separate anions, and the hybrid was given a further start for them only where its notes say so, on one choice of atoms. So a state with several holes may lie lower than any here, by some tenths of an eV or more, which would move or add levels on the valence band's side."]}, "run_times": ["HSE06 single point, with a search for lower states, in our DFT code (80 atoms): 18 s on one H200.", "HSE06 relaxation, with a search for lower states, in our DFT code (80 atoms): 15 s on one H200.", "HSE06 band edges of the host in our DFT code (40 atoms): 44 s on 16 vCPUs (AMD EPYC).", "HSE06 relaxation of the host's own cell in our DFT code (40 atoms): 368 s on 8 vCPUs (Intel Xeon).", "HSE06 band edges of the host in our DFT code (40 atoms): 79 s on 8 vCPUs (AMD EPYC).", "HSE06 relaxation, with a search for lower states, in our DFT code, 6 runs (80 atoms): 504 to 1,120 s each on 8 vCPUs (AMD EPYC, Intel Xeon).", "DD-RSH-CAM single point, with a search for lower states, in our DFT code, 2 runs (80 atoms): 509 to 543 s each on 8 vCPUs (AMD EPYC, Intel Xeon).", "DD-RSH-CAM relaxation, with a search for lower states, in our DFT code, 7 runs (80 atoms): 453 to 2,224 s each on 8 vCPUs (AMD EPYC, Intel Xeon).", "DD-RSH-CAM band edges of the host in our DFT code, 2 runs (40 atoms): 67 to 193 s each on 16 vCPUs (AMD EPYC, Intel Xeon).", "DD-RSH-CAM relaxation of the host's own cell in our DFT code (40 atoms): 847 s on 8 vCPUs (Intel Xeon).", "HSE06 single point, with a search for lower states, in our DFT code (80 atoms): 366 s on 8 vCPUs (Intel Xeon).", "HSE06 single point of a reference in our DFT code, 2 runs (1 to 2 atoms): 15 to 34 s each on 8 vCPUs (AMD EPYC).", "r²SCAN single point, with a search for lower states, in our DFT code, 5 runs (80 atoms): 55 to 264 s each on 8 vCPUs (AMD EPYC, Intel Xeon).", "r²SCAN single point of a reference in our DFT code, 2 runs (1 to 2 atoms): 7 to 11 s each on 8 vCPUs (AMD EPYC, Intel Xeon).", "G₀W₀ of the host in our DFT code (40 atoms): 17 s on 16 vCPUs (AMD EPYC).", "G₀W₀ of a doped supercell in our DFT code, 2 runs (80 atoms): 96 s each on 16 vCPUs (AMD EPYC)."]}